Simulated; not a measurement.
{"formula": "InGaO3", "space_group": "P6_3/mmc", "property": "point defect", "of": {"defect": "Ga on In's site"}, "method": {"name": "DD-RSH-CAM supercell at one k-point, with the atoms relaxed from where r²SCAN left them after a search in PBEsol, and corrected for its size, with r²SCAN's changes of energy in a larger supercell of 190 atoms", "program": "VASP 6.6.1, with our DFT code for the band gap and the permittivities, and pydefect 0.10.1 for the correction", "known_error": "This sort of defect wasn't checked systematically, but donors' levels deeper than 0.1 eV were 0.4 eV from measured ones on average, and anion vacancies' 0.2 eV; those tests had no larger supercell and no relaxation in the hybrid."}, "notes": ["Charges from +2 to −2 were calculated, in a supercell of 90 atoms whose images lie 10.0 Å apart. There, at one mean-value k-point, away from Γ, VASP relaxed 19 defect structures with PBEsol, and then, with r²SCAN, the best at each charge that the defect held. A relaxation stops, often at its first step in the second functional, once it is predicted to gain under 4 meV more in the first or 8 meV in the second, and that gain is counted. One that runs out of steps may have up to 50 meV left. The size correction (after Kumagai and Oba) uses a static permittivity of 9.6 to 16.1 by axis.", "An electron that might trap itself beside it wasn't sought. This Ga has no valence electron left to give once the defect's charge is 0, so at +2 the further holes are on the host's atoms. Only the nearest neighbours are listed, so longer bonds may be left out.", "In our tests on nine oxides of Zn, Cd or main-group metals, DD-RSH-CAM's gap was always wider than the measured one, by 0.7 eV on average. So this gap may be too wide, and levels may lie nearer one edge or both than is given.", "The remaining notes are on the crystal's structure and ground state.", "The gap of an oxide of Zn, Cd, In or tetravalent Sn in r²SCAN is often half the real one."], "caution": "Some of these results are doubtful; see the notes after them.", "values": {"host_band_gap_eV": 4.49, "stable_charges": null, "transition_levels": [{"charges": "+2/+1", "above_valence_band_eV": null, "below_conduction_band_eV": null}, {"charges": "+1/0", "above_valence_band_eV": null, "below_conduction_band_eV": null}]}, "structure": {"cell": {"a": 3.321, "c": 12.045}, "sites": [["In", "2a", 0, 0, 0], ["Ga", "2c", "1/3", "2/3", 0.25], ["O", "2b", 0, 0, 0.25], ["O", "4f", "1/3", "2/3", 0.0875]], "relaxed_in": "r²SCAN", "starting_structure": "a measured one from the Crystallography Open Database"}, "ground_state": {"method": "r²SCAN", "program": "our DFT code", "energy_above_hull_meV_per_atom": 0, "magnetic_order": "none"}, "notes_on_the_results": {"notes": ["VASP then relaxed the perfect cell and three of the defect's structures in DD-RSH-CAM, on the same lattice. The perfect cell's atoms hardly moved. The valence-band top is the perfect cell's highest level, moved by r²SCAN's step from its k-point to the true top, and the gap of 4.5 eV is DD-RSH-CAM's by our DFT code. DD-RSH-CAM's share of exact exchange falls from 100% at short range to 24% at long range, which is the inverse of the crystal's electronic permittivity, and is half way between at 0.3 Å.", "The study in r²SCAN has these doubts. A hole traps itself beside it by 0.63 eV, and in the perfect crystal by 0.58 eV, so the defect hardly binds it, and the energy and levels at a charge of +1 aren't counted. The hybrid started only from its structures, so a level beside a charge of +1 isn't settled here either.", "With r²SCAN, VASP also relaxed the states that are stable or nearly so in a larger supercell, of 190 atoms whose images lie 13.8 Å apart, and corrected them likewise. That changed their energies by −0.06 eV at +1 and −0.01 eV at 0. DD-RSH-CAM wasn't run in that cell, and its energies at those charges are given the same changes.", "As the Fermi level rises through the gap, the defect's charge seems to go from +2 to +1, then 0. (+2/+1) isn't settled, and came out 0.75 eV above the valence-band top and 3.73 eV below the conduction-band bottom. (+1/0) isn't settled, and came out 1.42 eV above the valence-band top and 3.07 eV below the conduction-band bottom. No negative state was found to be stable in the gap.", "Counting from the valence-band top, the study from r²SCAN's energies, in HSE06's gap of 3.3 eV, has (+1/0) at 0.63 eV. That puts (+1/0) 2.65 eV below HSE06's conduction-band bottom. That study's energy at a charge of +1 isn't plain r²SCAN's, whose self-interaction tends to spread a carrier. The trapped hole's energy is taken from its orbital, as calculated in the same structure without that carrier. Not all of that study's levels are settled.", "At a charge of 0, it has 6 O at 2.05 Å, where In had 6 O at 2.19 Å. At a charge of +1, with one unpaired electron and 77% of the atoms' spin on one O, it has 6 O at 2.04 to 2.12 Å, where In had 6 O at 2.19 Å. At a charge of +2, it has 6 O at 1.88 to 2.17 Å, where In had 6 O at 2.19 Å, and lies 0.3 Å off the site, and 2 O atoms have moved 0.9 Å off their sites, and two O have formed a bond of 1.48 Å.", "The defect's own relaxation in DD-RSH-CAM gained 0.25 eV at +2, 0.08 eV at +1 and 0.01 eV at 0. With self-interaction taken out, the study in r²SCAN traps a hole 0.63 eV from the valence-band top, at a charge of +1. Methods can differ by half an eV or more on such a carrier, even on one structure.", "The following capture's numbers are only for information, and aren't settled, since its level isn't. At a charge of +1 the defect can capture an electron from the conduction-band bottom, which frees 3.07 eV. The atoms then move, by 2.4 amu^½ Å in mass-weighted distance, and give 1.29 eV to phonons, so the emission peaks at 1.78 eV. Of that relaxation, 0.20 eV is the correction for the cell's size, mostly for the ions' polarisation beyond it. The motion and its forces are only those within the cell. By the forces that set off that motion, the phonons' mean energy is 55 meV, and so the Huang–Rhys factor is 24. That makes the band 0.62 eV wide at half its height in the cold, and 0.71 eV at 300 K. The two states' parabolas cross 0.61 eV up, which is the classical barrier to capture without light. Any error in DD-RSH-CAM's gap passes into these energies."]}, "run_times": {"this_property": ["Our DFT code, r²SCAN DFPT permittivity and Born charges with their ground state (10 atoms, 192 k-points, further k-points of its own for the field's response): 15 s on 16 vCPUs (AMD EPYC).", "Our DFT code, RPA@r²SCAN dielectric matrix at one q-point with its ground state (10 atoms, 9 k-points, 1,033 empty bands, 150 eV screening cutoff): 6 s on 16 vCPUs (AMD EPYC).", "Our DFT code, DD-RSH-CAM single point (10 atoms, 98 k-points): 25 s on 16 vCPUs (AMD EPYC).", "Our DFT code, DD-RSH-CAM's screened stand-in single point with band energies (10 atoms, 98 k-points, bands at 5 k-points): 49 s on 16 vCPUs (AMD EPYC).", "Our DFT code, r²SCAN single point (10 atoms, 98 k-points): 6 s on 4 vCPUs (Intel Xeon Platinum 8259CL).", "Our DFT code, HSE06 single point with band energies (10 atoms, 98 k-points, bands at 5 k-points): 22 s on 16 vCPUs (AMD EPYC).", "Our DFT code, r²SCAN single point with band energies (10 atoms, 243 k-points, bands at 4 k-points): 4 s on 4 vCPUs (AMD EPYC 9R05).", "Our DFT code, r²SCAN DFPT Γ-point phonons, permittivity and Born charges with their ground state (10 atoms, 192 k-points, further k-points of its own for the field's response): 4 s on one H100 GPU.", "pydefect, finite-size charge corrections, 23 runs: 2 to 7 s each on 4 vCPUs (AMD EPYC), summing to 58 s.", "Its runs, timed or not, include those on the perfect crystal, and the semilocal search for the defect's structures."]}}